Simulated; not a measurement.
{"formula": "Li2Ni3RhO8", "space_group": "C2/m", "property": "magnetocrystalline anisotropy and orbital moments", "method": {"name": "r²SCAN with spin–orbit coupling, by second variation with a local stand-in for r²SCAN's exchange–correlation kernel in the spins' response", "program": "dft", "known_error": "On insulators with first-row d³ or high-spin d⁵ ions in our tests, it missed the measured anisotropy by up to 0.35 meV per magnetic atom."}, "notes": ["These values belong to the calculated collinear order, which may well not be the real one, and another order would have others.", "The finest k-mesh has 1,344 points, with 153 empty bands and a smearing of 0.1 eV.", "The remaining notes are on the crystal's structure and ground state.", "r²SCAN+U can choose the wrong magnetic order, or give one to a crystal that really has none.", "With a U, an order of the d orbitals can distort a crystal far more than it really does."], "caution": "Some of these results are doubtful; see the notes after them.", "structure": {"cell": {"a": 10.064, "b": 5.642, "c": 5.915, "beta": 125.48}, "sites": [["Li", "4i", 0.3798, 0, 0.6195], ["Ni", "2a", 0, 0, 0], ["Ni", "4e", 0.25, 0.25, 0], ["Rh", "2c", 0, 0, 0.5], ["O", "4i", 0.2391, 0, 0.2021], ["O", "4i", 0.246, 0, 0.785], ["O", "8j", 0.0225, 0.2353, 0.7637]], "relaxed_in": "r²SCAN+U (U = 2.4 eV on Ni)", "starting_structure": "a calculated one, made by putting other elements into a structure from the Materials Project or the Crystallography Open Database and relaxing it with the learned potential PET-OMat"}, "values": {"anisotropy_constant_MJ_per_m3": null}, "ground_state": {"method": "r²SCAN+U", "program": "dft", "energy_above_hull_meV_per_atom": 16, "magnetic_order": "antiferromagnetic"}, "notes_on_the_results": {"notes": ["None of the figures below is given as a value, since r²SCAN loses the gap that the crystal has in its ground state.", "Spin–orbit coupling is added to the collinear state by second variation. In r²SCAN the spin moments within atomic spheres are Ni1 ±1.33, Rh ±0.32 μB. This calculation leaves out the U, so its moments and gap differ from the ground state's. The magnetic atoms are taken to be those of Ni1.", "The easiest direction comes out as [0.35 0 1]. Spins along [1 0 −0.03] cost 0.088 meV per magnetic atom more, and along b, the hardest, 0.168. The barrier between the first two is K = 0.103 MJ/m³, to within about 0.001 from the k-points and their smearing.", "Orbital moments within atomic spheres, in second variation, with the spins along [0.35 0 1] and then along [1 0 −0.03], and positive where parallel to the atom's spin: Ni1 0.063 and 0.063; Rh 0.027 and 0.001 μB.", "In the calculated order, spins are parallel out to 5.64 Å, and opposed in all of the Ni1–Ni1 pairs at 5.77 Å and in all at 5.81 Å. An element's sites are numbered as they come in the structure. The real crystal's pattern can be another.", "The remaining notes are on the crystal's structure and ground state.", "The crystal's relaxation began in space group R-3m with 14 atoms in the primitive cell, and didn't keep that symmetry.", "Against the structure on which the magnetic orders were first compared, the lowest one's relaxation strains the crystal by up to 2.0% and shifts atoms by up to 0.11 Å.", "The crystal has moments on Rh, which has no U, and in our tests on such compounds so narrow a gap in r²SCAN+U was typically a seventh of HSE06's.", "The ground state leaves out spin–orbit coupling, which is strong on Rh, and can change or remove the moments, and with them the order and any gap."]}, "run_times": {"this_property": ["r²SCAN single point with force-theorem magnetic anisotropy, 3 runs (28 atoms, spin-polarised): from 2.1 min (75 k-points) to 9.8 min (168 k-points, 1,344-point k-mesh for the non-self-consistent bands) on 16 vCPUs (Intel Xeon), summing to 15 min.", "pymatgen, Ewald sums of magnetic dipoles: 1 s on 4 vCPUs (AMD EPYC).", "Together these used 4.0 vCPU-hours."]}}